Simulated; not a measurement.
{"formula": "LaVO4", "space_group": "I4_1/amd", "property": "point defect", "of": {"defect": "interstitial O"}, "method": {"name": "r²SCAN supercell at one k-point, searched from several starting structures in PBEsol, corrected for its size, and set against HSE06's band edges", "program": "VASP 6.6.1, with our DFT code for the band edges and the permittivity, and pydefect 0.10.1 for the correction", "known_error": "This sort of defect wasn't checked systematically, but donors' levels deeper than 0.1 eV were 0.4 eV from measured ones on average, and anion vacancies' 0.6 eV; formation energies were 0.5 eV off for Schottky and Frenkel pairs, nearly all in halides, and a like calculation of neutral oxygen vacancies was 0.8 eV off."}, "notes": ["Charges from +4 to −2 were calculated, in a supercell of 48 atoms whose images lie 9.9 Å apart. There, at one mean-value k-point, away from Γ, VASP relaxed 23 defect structures with PBEsol, and then, with r²SCAN, the best at each charge that the defect held. A relaxation stops, often at its first step in the second functional, once it is predicted to gain under 4 meV more in the first or 8 meV in the second, and that gain is counted. One that runs out of steps may have up to 50 meV left. The size correction (after Kumagai and Oba) uses a static permittivity of 10.5 to 14.9 by axis.", "The remaining notes are on the crystal's structure and ground state.", "In our tests on thirteen oxides of pentavalent V, the gap in r²SCAN was from 13% narrower than the measured one to 30% wider, and more often wider."], "caution": "Some of these results are doubtful; see the notes after them.", "values": {"host_band_gap_eV": 4.58, "stable_charges": null, "transition_levels": [{"charges": "+3/+2", "above_valence_band_eV": null, "below_conduction_band_eV": null}, {"charges": "+2/+1", "above_valence_band_eV": null, "below_conduction_band_eV": null}, {"charges": "+1/0", "above_valence_band_eV": 0.95, "below_conduction_band_eV": 3.64}, {"charges": "0/-2", "above_valence_band_eV": 3.36, "below_conduction_band_eV": 1.23}], "formation_energy_with_fermi_level_at_valence_band_top_eV": {"+4": 1.34, "+3": 0.64, "+2": null, "+1": 1.16, "0": 2.1, "-1": 5.5, "-2": 8.82}, "formation_energy_with_fermi_level_in_mid_gap_eV": 2.1, "growth_for_these_energies": {"favours_the_defect": "most", "chemical_potentials_from_elements_at_0_K_eV": {"O": -1.1}, "in_equilibrium_with": ["O₂ gas at 1000 K and 1 bar"]}, "opposite_growth": {"chemical_potentials_from_elements_at_0_K_eV": {"O": -3.31}, "in_equilibrium_with": ["solid LaVO₃"], "adds_to_formation_energy_eV": 2.21}, "unpaired_electrons": {"+3": 1, "+2": 0, "+1": 1, "0": 0, "-2": 0}, "capture_of_a_carrier": {"charge_before": -2, "captures": "hole", "zero_phonon_line_eV": 3.32, "relaxation_energy_eV": 1.55, "mean_phonon_energy_meV": 38, "huang_rhys_factor": 41.0, "classical_barrier_to_nonradiative_capture_eV": 0.5, "emission_peak_if_radiative_eV": 1.77, "emission_width_at_300_K_eV": 0.72}}, "structure": {"origin_choice": 2, "cell": {"a": 7.468, "c": 6.543}, "sites": [["La", "4a", 0, 0.75, 0.125], ["V", "4b", 0, 0.25, 0.375], ["O", "16h", 0, 0.0731, 0.2088]], "relaxed_in": "r²SCAN", "starting_structure": "a calculated one from the Materials Project"}, "ground_state": {"method": "r²SCAN", "program": "our DFT code", "energy_above_hull_meV_per_atom": 0, "magnetic_order": "none"}, "notes_on_the_results": {"notes": ["Aligned by the mean electrostatic potential, HSE06's valence-band top lies 0.67 eV below r²SCAN's, and its conduction-band bottom 0.49 eV above r²SCAN's, whose gap is 3.42 eV with the supercell's settings. Unless it is said below, a deep level stays put while those edges move, so its depth changes by that edge's shift.", "The level (0/−2) takes more than one electron at once, but there the charge −1 lies 0.03 eV higher, so near that a negative U isn't shown.", "At a charge of −2, it has 1 V at 1.80 Å and 1 La at 2.42 Å, and one O atom has moved 0.8 Å away from it. At a charge of 0, it has 1 O at 1.51 Å, and one O atom has moved 0.8 Å away from it. At a charge of +1, with one unpaired electron and 73% of the atoms' spin on two O, it has 1 O at 1.40 Å, and one O atom has moved 0.7 Å away from it. At a charge of +3, with one unpaired electron and 90% of the atoms' spin on two O, it has 2 O at 1.27 to 1.50 Å, and one V atom has moved 1.7 Å away from it.", "At a charge of +2 it or the atoms near it can rearrange, but the best such structure that was found misses being stable by 0.48 eV where it comes nearest: it has 2 O at 1.48 Å.", "From its element at 0 K, whatever else that would form, it costs 1.10 eV less.", "At a charge of −2 the defect can capture a hole from the valence-band top, which frees 3.32 eV. The atoms then move, by 7.1 amu^½ Å in mass-weighted distance, and give 1.55 eV to phonons, so the emission peaks at 1.77 eV. Of that relaxation, 0.31 eV is the correction for the cell's size, mostly for the ions' polarisation beyond it. The motion and its forces are only those within the cell. By the forces that set off that motion, the phonons' mean energy is 38 meV, and so the Huang–Rhys factor is 41. That makes the band 0.57 eV wide at half its height in the cold, and 0.72 eV at 300 K. The two states' parabolas cross 0.50 eV up, which is the classical barrier to capture without light. Any error in HSE06's gap passes into these energies. This capture is at the level (−1/−2), 3.32 eV above the valence-band top and 1.26 eV below the conduction-band bottom. That isn't among the levels above, since the state at a charge of −1 misses being stable by 0.03 eV where it comes nearest. In that state, with one unpaired electron and 89% of the atoms' spin on two O, it has 1 V at 1.89 Å, 1 O at 2.00 Å and 2 La at 2.54 to 2.60 Å, and one O atom has moved 1.0 Å away from it. Stiff modes rule the phonons' mean energy, so the Huang–Rhys factor is a lower bound. The hole is taken from its band's edge, though by this method it first traps itself in this crystal, by 0.40 eV, which would lower the zero-phonon line by as much. In our tests in GaN, this method's emission peaks were 0.15 to 0.9 eV too low.", "At a charge of +4 at least one starting structure didn't settle, or rearranged the whole cell, and is left out.", "The closed shell at a charge of +2 came out unstable beside a stable open one, from whose structure it wasn't started. So a lower form or spin of it may have been missed, and its energy and levels aren't settled.", "These numbers aren't settled, and are only for information. The charges that came out stable are +3, +1, 0 and −2. With the Fermi level at the valence-band top, the formation energy came out at 1.38 eV at a charge of +2. Counted from the valence-band top, the runs put the level (+3/+1) at 0.26 eV.", "O₂ is taken as no richer than at 1000 K and 1 bar, and all else is at 0 K. With the Fermi level less than 0.18 eV below the conduction-band bottom its energy is below zero, so it would form until it had pushed the Fermi level back.", "The size correction reaches 3.1 eV, so the energy at a charge of +4 and +3 is less sure. Each charge's spin was chosen in PBEsol, at a k-point that splits degenerate levels, so a higher one may be the true one. Only its likeliest places were calculated, so a lower one may have been missed. Only the nearest neighbours are listed, so longer bonds may be left out. In such a compound of V, HSE06's gap may be too wide as well as too narrow, and the levels' depths err with it. The edges' error also passes into the formation energies of charged states, and of those with a shallow or localised carrier."]}, "run_times": {"this_property": ["Our DFT code, r²SCAN single point (12 atoms, 45 k-points): 4 s on 4 vCPUs (AMD EPYC).", "Our DFT code, HSE06 single point with band energies (12 atoms, 3×3×3 k-mesh, bands at 1 k-point): 13 s on 16 vCPUs (AMD EPYC).", "Our DFT code, r²SCAN single point with band energies (12 atoms, 5×5×5 k-mesh, bands at 4 k-points): 5 s on 4 vCPUs (AMD EPYC).", "Our DFT code, r²SCAN DFPT Γ-point phonons, permittivity and Born charges with their ground state (12 atoms, 45 k-points, 45-point k-mesh for the density and further k-points of its own for the field's response): 10 s on 16 vCPUs (AMD EPYC).", "pydefect, finite-size charge corrections, 34 runs: 2 to 4 s each on 4 vCPUs (AMD EPYC), summing to 79 s.", "Its runs, timed or not, include those on the perfect crystal, and any on an element, but not those behind its hull of competing phases."]}}